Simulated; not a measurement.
{"formula": "NaLa2USe6", "space_group": "R3", "property": "orbital make-up of the electronic states", "method": {"name": "r²SCAN+rVV10, with Löwdin's projections of the states", "program": "our DFT code", "known_error": "In our tests on 61 crystals, our DFT code and VASP agreed within 0.05 eV on a centre and 1 point on a share nine times in ten, but another choice of orbitals often changes a share by 10 to 60% of itself, and typically moves a centre by 0.1 eV, or by 0.3 for an early metal's d and 0.7 for a metal's p."}, "notes": ["Our DFT code projects the states on free atoms' orbitals, made orthogonal by Löwdin's method, and our own script averages over energy, so counts and shares are approximate.", "A shell's centre is the mean energy of the middle 80% of its filled states, over all its element's atoms, and its marks are the means around their 10% and 90% points. Its count includes its share of the bonds, so a formally empty shell has one too.", "In reality the 5f states of U are much changed by spin–orbit coupling and by correlation, which are left out, so their figures are only a rough guide.", "The shares of the highest filled and the lowest empty state are means over any states that are degenerate with them. Those within 0.3 eV can differ, since a flatter band nearby can outweigh that state.", "The rest of the states lies in shells that aren't named, such as most elements' outer s, or in no orbital, as between the atoms. Most metals' empty p shells aren't projected on, so their neighbours' counts and shares take in part of that weight.", "The d shells of La and U are wide enough to take in part of the neighbours' states, so their weight in the filled states can be too high.", "The f shell of La is empty in the free atom, so its count is mixed in from other states, and its weight in the filled states depends much on the projection.", "r²SCAN puts the empty f levels of La too low, so their share of the lowest empty states can be too high.", "These states are calculated without spin–orbit coupling, which would split Se 4p.", "The remaining notes are on the crystal's structure and ground state.", "A partly filled 5f shell has several states in r²SCAN, and a calculation can end in one that is up to 0.1 eV per atom above the lowest, with another gap and another ranking of the magnetic orders.", "The ground state's moments on uranium are the spins alone, without the orbital moments that spin–orbit coupling brings. The real moments on uranium, and their order, may be quite different, or they may vanish.", "r²SCAN puts the filled 5f levels of uranium too high and the empty ones too low, so the real gap may be much wider than r²SCAN's.", "With spin–orbit coupling a gap in r²SCAN+rVV10 is usually too narrow, so it needn't be nearer the real one than the gap without.", "r²SCAN+rVV10 can choose the wrong magnetic order, or give one to a crystal that really has none."], "caution": "The crystal's structure or ground state is in some doubt; see the notes after the results.", "values": {"filled_shells": {"La 5d": {"electrons_per_atom": 1.7, "centre_eV": null, "lower_mark_eV": null, "upper_mark_eV": -0.9}, "La 4f": {"electrons_per_atom": 0.2, "centre_eV": -1.09, "lower_mark_eV": -3.8, "upper_mark_eV": -0.4}, "U 6d": {"electrons_per_atom": 2.6, "centre_eV": null, "lower_mark_eV": null, "upper_mark_eV": -1.4}, "U 5f": {"electrons_per_atom": 2.8, "centre_eV": -0.59, "lower_mark_eV": -1.7, "upper_mark_eV": 0.0}, "Se 4p": {"electrons_per_atom": 4.6, "centre_eV": -1.55, "lower_mark_eV": -2.8, "upper_mark_eV": -0.5}}, "shares_within_0.3_eV_of_the_valence_band_top_percent": {"U 5f": 72, "Se 4p": 25, "La 4f": 1, "La 5d": 1, "the rest": 1}, "shares_within_0.3_eV_of_the_conduction_band_bottom_percent": {"U 5f": 65, "Se 4p": 22, "La 5d": 6, "La 4f": 3, "U 6d": 1, "the rest": 3}, "shares_of_the_highest_filled_state_percent": {"U 5f": 95, "Se 4p": 4}, "shares_of_the_lowest_empty_state_percent": {"U 5f": 70, "Se 4p": 16, "La 5d": 7, "La 4f": 2, "U 6d": 1, "the rest": 4}}, "structure": {"cell": {"a": 7.42, "c": 19.136}, "sites": [["Na", "3a", 0, 0, 0], ["La", "3a", 0, 0, 0.2072], ["La", "3a", 0, 0, 0.7188], ["U", "3a", 0, 0, 0.5125], ["Se", "9b", 0.0104, 0.7178, 0.6028], ["Se", "9b", 0.0466, 0.3314, 0.1029]], "relaxed_in": "r²SCAN+rVV10", "starting_structure": "a calculated one from the Alexandria database"}, "ground_state": {"method": "r²SCAN+rVV10", "program": "our DFT code", "energy_above_hull_meV_per_atom": 115, "magnetic_order": "antiferromagnetic"}, "notes_on_the_results": {"notes": ["Part of La 5d lies far down, among the s bands, which pull its lower mark down to −10.2 eV, and can pull its centre too, which comes out at −2.61 eV, so neither is given as a value.", "Part of U 6d lies far down, among the s bands, which pull its lower mark down to −11.7 eV, and can pull its centre too, which comes out at −3.66 eV, so neither is given as a value.", "Energies are from the valence-band top, and states are counted down to −12 eV, or −17 for La 5d, U 6d and Se 4p. A shell may have gaps between its marks, so its centre is a mean and needn't be a level. Weight in a distant band can pull a mark far out, and the centre too.", "The remaining notes are on the crystal's structure and ground state.", "The ground state's band edges weren't searched for again with spin–orbit coupling, so its gap with that may be too wide."]}, "run_times": {"this_property": ["Our DFT code, r²SCAN+rVV10 single point with density of states (20 atoms, 4×4×4 k-mesh, 9×9×9 k-mesh for the density of states, spin-polarised): 7.8 min on 16 vCPUs (Intel Xeon)."]}}